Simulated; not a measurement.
{"formula": "C13H13ClN2O", "space_group": "P-1", "property": "band gap", "method": {"name": "HSE06, without phonons or spin–orbit coupling, but for the values that name the coupling", "program": "dft", "known_error": ""}, "notes": ["Coordinates of k are in the reciprocal axes of the conventional cell."], "values": {"band_gap_eV": 2.64, "gap_type": "indirect", "valence_top_at": "zone-boundary point k = (0.5, 0, −0.5)", "conduction_bottom_at": "zone-boundary point k = (0, 0.5, 0)", "least_direct_gap_eV": 2.77, "least_direct_gap_at": "zone-boundary point k = (0.5, −0.5, 0.5)", "band_gap_with_spin_orbit_eV": 2.64}, "structure": {"cell": {"a": 7.659, "b": 8.763, "c": 9.653, "alpha": 111.29, "beta": 95.23, "gamma": 106.18}, "sites": [["C", "2i", 0.0096, 0.0656, 0.2953], ["C", "2i", 0.01, 0.316, 0.5781], ["C", "2i", 0.0131, 0.4383, 0.7222], ["C", "2i", 0.0199, 0.9387, 0.158], ["C", "2i", 0.1254, 0.4893, 0.2599], ["C", "2i", 0.1335, 0.731, 0.5483], ["C", "2i", 0.1353, 0.8589, 0.6929], ["C", "2i", 0.1503, 0.1221, 0.4263], ["C", "2i", 0.1633, 0.8726, 0.1517], ["C", "2i", 0.2687, 0.5343, 0.3843], ["C", "2i", 0.2721, 0.6522, 0.5256], ["C", "2i", 0.2963, 0.053, 0.418], ["C", "2i", 0.3025, 0.9305, 0.2824], ["H", "2i", 0.0868, 0.1081, 0.9439], ["H", "2i", 0.1257, 0.4727, 0.8165], ["H", "2i", 0.1263, 0.3963, 0.1493], ["H", "2i", 0.1711, 0.7762, 0.0458], ["H", "2i", 0.2452, 0.2741, 0.6566], ["H", "2i", 0.2839, 0.0085, 0.9129], ["H", "2i", 0.3645, 0.8464, 0.8121], ["H", "2i", 0.3753, 0.4742, 0.3668], ["H", "2i", 0.3827, 0.6841, 0.6205], ["H", "2i", 0.4024, 0.0998, 0.52], ["H", "2i", 0.4131, 0.8749, 0.2749], ["H", "2i", 0.425, 0.3065, 0.8962], ["H", "2i", 0.482, 0.4536, 0.8379], ["O", "2i", 0.426, 0.3275, 0.8034], ["N", "2i", 0.1454, 0.2424, 0.5614], ["N", "2i", 0.2679, 0.9063, 0.8132], ["Cl", "2i", 0.4432, 0.2706, 0.1054]], "relaxed_in": "r²SCAN+rVV10", "starting_structure": "a measured one from the Crystallography Open Database"}, "ground_state": {"method": "r²SCAN+rVV10", "program": "dft", "energy_above_hull_meV_per_atom": 134, "band_gap_eV": 2.06, "magnetic_order": "none"}, "notes_on_the_results": {"notes": ["Spin–orbit coupling doesn't change the gap in r²SCAN on this structure, and so is taken not to change HSE06's."]}, "run_times": {"this_property": ["HSE06 single point with band energies (60 atoms, 3×3×3 k-mesh, bands at 8 k-points): 61 s on 32 vCPUs (Intel Xeon).", "r²SCAN single point, 2 runs (60 atoms): 18 s (3×3×3 k-mesh) and 22 s (80 k-points) on 16 vCPUs (Intel Xeon).", "r²SCAN single point with band energies, 3 runs (60 atoms, 3×3×3 k-mesh): from 31 s (bands at 81 k-points) to 53 s (bands at 30 k-points) on 16 vCPUs (Intel Xeon), summing to 2.0 min.", "r²SCAN+SOC single point with band energies (60 atoms, 3×3×3 k-mesh, with a search for the band edges over many further k-points): 28 s on 16 vCPUs (Intel Xeon).", "Together these used 83 vCPU-minutes.", "Of these, the runs added for a study of the band edges with spin–orbit coupling (methods run: r²SCAN, r²SCAN+SOC) used 51 vCPU-minutes.", "A calculation may also rest on runs that weren't added for it."]}}